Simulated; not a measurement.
{"formula": "AgBO2", "space_group": "Cc", "property": "point defect", "of": {"defect": "interstitial Ag"}, "method": {"name": "r²SCAN supercell at one k-point, searched from several starting structures in PBEsol, corrected for its size, and set against HSE06's band edges", "program": "VASP 6.6.1, with our DFT code for the band edges and the permittivity, and pydefect 0.10.1 for the correction", "known_error": "This sort of defect wasn't checked systematically, but donors' levels deeper than 0.1 eV were 0.4 eV from measured ones on average, and anion vacancies' 0.6 eV; formation energies were 0.5 eV off for Schottky and Frenkel pairs, nearly all in halides, and a like calculation of neutral oxygen vacancies was 0.8 eV off."}, "notes": ["Charges from +3 to −3 were calculated, in a supercell of 72 atoms whose images lie 10.4 Å apart. There, at one mean-value k-point, away from Γ, VASP relaxed 13 defect structures with PBEsol, and then, with r²SCAN, the best at each charge that the defect held. A relaxation stops, often at its first step in the second functional, once it is predicted to gain under 4 meV more in the first or 8 meV in the second, and that gain is counted. One that runs out of steps may have up to 50 meV left. The size correction (after Kumagai and Oba) uses a static permittivity of 4.4 to 7.5 by axis.", "Only its likeliest places were calculated, so a lower one may have been missed. Only the nearest neighbours are listed, so longer bonds may be left out.", "The remaining notes are on the crystal's structure and ground state.", "r²SCAN puts Cu's and Ag's filled d levels too high, so such a compound's gap is typically 0.8 to 1.5 eV too narrow, and can close."], "caution": "Some of these results are doubtful; see the notes after them.", "values": {"stable_charges": null, "transition_levels": null, "formation_energy_with_fermi_level_at_valence_band_top_eV": null, "formation_energy_with_fermi_level_in_mid_gap_eV": null}, "structure": {"cell": {"a": 4.263, "b": 12.31, "c": 4.413, "beta": 99.51}, "sites": [["Ag", "4a", 0, 0.2405, 0], ["B", "4a", 0.1445, 0.0493, 0.6115], ["O", "4a", 0.0832, 0.0366, 0.2938], ["O", "4a", 0.2612, 0.1445, 0.7315]], "relaxed_in": "r²SCAN", "starting_structure": "a calculated one from the Open Quantum Materials Database"}, "ground_state": {"method": "r²SCAN", "program": "our DFT code", "energy_above_hull_meV_per_atom": 63, "magnetic_order": "none"}, "notes_on_the_results": {"notes": ["The band edges are HSE06's, by our DFT code, 2.8 eV apart. Aligned by the mean electrostatic potential, HSE06's valence-band top lies 0.68 eV below r²SCAN's, and its conduction-band bottom 0.42 eV above r²SCAN's, whose gap is 1.68 eV with the supercell's settings. Unless it is said below, a deep level stays put while those edges move, so its depth changes by that edge's shift.", "The defect's levels aren't settled, since at a charge of −2 and −3 the whole cell rearranged. Started from the same rearrangement, the perfect supercell gains nothing that matters in PBEsol, so the rearrangement is the defect's own, and reaches too far for this cell.", "The study goes on without counting those runs of the defect, so none of the numbers below is settled. That leaves no calculated state at a charge of −2 and −3, though one there may be stable. It may lie far lower, so any formation energy below may be far too high, and any charge beyond those that were calculated is a guess. As the Fermi level rises through the gap, the defect's charge goes from +1 to −1. (+1/−1) isn't settled: at a charge of 0, the search for a trapped hole found only one that has at most a quarter of its orbital on any one atom, and whose depth this method can't give. Whatever that state's energy, the charges +1 and −1 cross 1.35 eV above the valence-band top and 1.42 eV below the conduction-band bottom, so the acceptor level is at least that deep. The charge of +1 may not be stable at all, since the state at a charge of 0 may lie lower.", "At a charge of +1, it has 3 O at 2.21 to 2.60 Å. At a charge of −1, it has 1 O at 2.32 Å and 4 Ag at 2.69 to 2.77 Å, and one O atom has moved 1.7 Å away from it.", "Formation energy, not settled: 1.65 eV with the Fermi level in mid-gap (0.33 eV at the valence-band top and 0.26 eV at the conduction-band bottom), with a chemical potential, counted from the element at 0 K, of −0.06 eV for Ag, in equilibrium with solid Ag₃B₅O₉ from the Materials Project, solid Ag₃BO₃ from the Materials Project and solid Ag₃O from the Materials Project. By these energies the crystal can't form from O₂ at 1000 K and 1 bar (−1.10 eV for O), so, of the growths that its competing phases allow, the one that needs the least of that gas is taken, whether or not it is the best. These energies put the crystal 63 meV per atom above its competing phases of other formulas, so it is taken as level with them, which narrows the chemical potentials' range or fixes them.", "At a charge of −2 and −3 at least one starting structure didn't settle, or rearranged the whole cell, and is left out. Where Ag has a partly filled d or f shell, its levels are less sure, since r²SCAN misplaces such a shell.", "These further numbers aren't settled. A state at a charge of 0 isn't counted, since a carrier might trap itself more deeply. States at a charge of −2 and −3 aren't counted, since the whole cell rearranged. If they are counted, then by r²SCAN's own states, at +1, 0, −1, −2 and −3, the metastable (0/−1) lies 1.20 eV above the valence-band top, (−1/−3) lies 0.29 eV below the conduction-band bottom and the uncounted state at a charge of −2 misses being stable by 0.00 eV. At a charge of 0 the search for a trapped hole found one that is bound by 1.00 eV, but only 13% of it lies on its leading atom. The distortion that traps the hole costs 0.63 eV, so that its light would peak at 1.14 eV.", "The remaining notes are on the crystal's structure and ground state.", "Another structure of this formula, one from the Materials Project in space group Pbcn, lies 63 meV per atom below the crystal."]}, "run_times": {"this_property": ["Our DFT code, r²SCAN single point (8 atoms, 80 k-points): 17 s on 4 vCPUs (AMD EPYC 7R43).", "Our DFT code, HSE06 single point (8 atoms, 80 k-points): 35 s on 16 vCPUs (AMD EPYC).", "Our DFT code, r²SCAN single point with band energies (8 atoms, 240 k-points, bands at 4 k-points): 17 s on 4 vCPUs (AMD EPYC).", "Our DFT code, r²SCAN DFPT Γ-point phonons, permittivity and Born charges with their ground state (8 atoms, 135 k-points, further k-points of its own for the field's response): 34 s on 16 vCPUs (AMD EPYC).", "pydefect, finite-size charge corrections, 22 runs: 2 to 8 s each on 4 vCPUs, summing to 68 s.", "Its runs, timed or not, include those on the perfect crystal, and any on an element, but not those behind its hull of competing phases."]}}